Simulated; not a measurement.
{"formula": "K2(HF)4(HF2)F", "space_group": "P2_1/c", "property": "electric field gradients and quadrupole couplings", "method": {"name": "r²SCAN", "program": "dft", "known_error": "In our tests on 74 crystals, 83 quadrupole couplings of various elements lay typically 10% from the measured ones, and within 25% four times in five, though small ones can be far off."}, "notes": ["The gradients are for atoms at rest. Vzz is the tensor's principal value of largest size. A coupling is the size of eQVzz/h, for the isotope's tabulated quadrupole moment Q (Stone, IAEA, INDC(NDS)-0833, 2021). A site's number counts its element's sites in the structure's order.", "Our tests had no ²H.", "The remaining notes are on the crystal's structure and ground state.", "The gap of a halide in r²SCAN is typically 25 to 35% too narrow, by our tests."], "caution": "Some of these results are doubtful; see the notes after them.", "structure": {"cell": {"a": 9.928, "b": 8.264, "c": 8.253, "beta": 101.79}, "sites": [["K", "4e", -0.0029, 0.2493, -0.001], ["K", "4e", 0.4625, 0.734, 0.3653], ["H", "4e", 0.1514, 0.4949, 0.7892], ["H", "4e", 0.1588, 0.5295, 0.2887], ["H", "4e", 0.2879, 0.5174, 0.0246], ["H", "4e", 0.2691, 0.1991, 0.8171], ["H", "4e", 0.2848, 0.5212, 0.62], ["F", "4e", 0.1501, 0.0049, 0.4247], ["F", "4e", 0.1435, 0.1266, 0.7844], ["F", "4e", 0.1506, 0.0048, 0.1492], ["F", "4e", 0.1674, 0.6531, 0.2913], ["F", "4e", 0.3605, 0.2538, 0.8416], ["F", "4e", 0.378, 0.5469, 0.6056], ["F", "4e", 0.3798, 0.5422, 0.0858]], "relaxed_in": "r²SCAN", "starting_structure": "a measured one from the Crystallography Open Database"}, "values": {"sites": {"K1": {"Vzz_1e21_V_per_m2": -0.67, "asymmetry": 0.24, "Vzz_axis": "at 73° to its shortest bond (to F)", "isotope": "39K", "quadrupole_coupling_size_MHz": 0.977, "highest_NQR_line_MHz": 0.494}, "K2": {"Vzz_1e21_V_per_m2": -1.13, "asymmetry": 0.53, "Vzz_axis": "along c", "isotope": "39K", "quadrupole_coupling_size_MHz": 1.65, "highest_NQR_line_MHz": 0.862}, "H1": {"Vzz_1e21_V_per_m2": 0.86, "asymmetry": 0.14, "isotope": "2H", "quadrupole_coupling_size_MHz": 0.059, "highest_NQR_line_MHz": 0.046}, "H2": {"Vzz_1e21_V_per_m2": 1.52, "asymmetry": 0.02, "isotope": "2H", "quadrupole_coupling_size_MHz": 0.105, "highest_NQR_line_MHz": 0.079}, "H3": {"Vzz_1e21_V_per_m2": 2.8, "asymmetry": 0.02, "isotope": "2H", "quadrupole_coupling_size_MHz": 0.194, "highest_NQR_line_MHz": 0.146}, "H4": {"Vzz_1e21_V_per_m2": 2.07, "asymmetry": 0.0, "isotope": "2H", "quadrupole_coupling_size_MHz": 0.143, "highest_NQR_line_MHz": 0.107}, "H5": {"Vzz_1e21_V_per_m2": 2.51, "asymmetry": 0.02, "isotope": "2H", "quadrupole_coupling_size_MHz": 0.173, "highest_NQR_line_MHz": 0.131}, "F1": {"Vzz_1e21_V_per_m2": 10.5, "asymmetry": 0.54}, "F2": {"Vzz_1e21_V_per_m2": -6.11, "asymmetry": 0.96}, "F3": {"Vzz_1e21_V_per_m2": 9.38, "asymmetry": 0.66}, "F4": {"Vzz_1e21_V_per_m2": 15.2, "asymmetry": 0.03}, "F5": {"Vzz_1e21_V_per_m2": 17.1, "asymmetry": 0.07}, "F6": {"Vzz_1e21_V_per_m2": 18.4, "asymmetry": 0.04}, "F7": {"Vzz_1e21_V_per_m2": 19.2, "asymmetry": 0.05}}}, "ground_state": {"method": "r²SCAN", "program": "dft", "energy_above_hull_meV_per_atom": 0, "magnetic_order": "none"}, "notes_on_the_results": {"notes": ["Where the asymmetry is near 1, Vzz's sign and axis say little."]}, "run_times": {"this_property": ["r²SCAN single point with electric field gradients (56 atoms, 60 k-points): 18 s on 16 vCPUs (AMD EPYC)."]}}